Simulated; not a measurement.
{"formula": "SiSe2", "space_group": "P2_1/c", "property": "Seebeck coefficient against doping and temperature", "of": {"carriers": "holes"}, "method": {"name": "Boltzmann equation at a constant relaxation time, on HSE06's bands with spin–orbit coupling, as our own script fitted them to its levels and r²SCAN's", "program": "The DFT code and BoltzTraP2 26.3.1", "known_error": "In our only tests with gaps over 1 eV in r²SCAN, on three oxides and TiCoSb, whose gaps reach 2.2 eV, it fell short of all 14 measured coefficients, typically by a third. Our checks add no k-points between the lines that a note describes, so a value can occasionally be off by several times what they show, above all where many bands cross near an edge, as in a supercell."}, "notes": ["Each mass is that of one parabolic band with as many holes and the same conductivity or Seebeck coefficient.", "The values without an axis are for grains of all orientations side by side. In so low a symmetry the axes are the conductivity's principal ones, which are found anew at each doping and temperature.", "While one sign of carrier conducts, the coefficient depends on how the relaxation time changes with energy, and not on its length. The second set of values has scattering in proportion to the density of states, which in doped crystals missed measurements by more, nearly always falling short, and sometimes had the wrong sign.", "Doping only moves the Fermi level in the static crystal's bands, which is crude at 10²¹ per cm³. Phonon drag and polarons are left out, and whether the crystal can be so doped or so heated isn't calculated.", "The remaining notes are on the crystal's structure and ground state.", "The gap in r²SCAN+rVV10 is typically 20 to 30% too narrow, by our tests."], "caution": "Some of these results are doubtful; see the notes after them.", "values": {"net_doping_per_cm3": [1e+18, 1e+19, 1e+20, 1e+21], "seebeck_coefficient_microvolt_per_K": {"300 K": [719, 521, 323, 126], "600 K": [772, 573, 375, 176], "900 K": [803, 604, 406, 208]}, "seebeck_coefficient_with_scattering_by_density_of_states_microvolt_per_K": {"300 K": [687, 489, 293, 108], "600 K": [765, 567, 369, 177], "900 K": [804, 606, 408, 212]}, "seebeck_coefficient_by_axis_microvolt_per_K": {"best conducting": {"300 K": [725, 526, 328, 131], "600 K": [775, 576, 378, 179], "900 K": [803, 604, 406, 207]}, "second": {"300 K": [708, 510, 312, 118], "600 K": [768, 570, 372, 175], "900 K": [null, null, null, null]}, "third": {"300 K": [729, 530, 332, 130], "600 K": [771, 572, 374, 173], "900 K": [800, 602, 403, 204]}}, "conductivity_over_relaxation_time_1e18_per_ohm_m_s": {"300 K": [0.0073, 0.073, 0.72, 6.3], "600 K": [0.0052, 0.052, 0.51, 4.6], "900 K": [0.0041, 0.041, 0.41, 3.8]}, "conductivity_over_relaxation_time_by_axis_1e18_per_ohm_m_s": {"best conducting": {"300 K": [0.009, 0.09, 0.9, 8.0], "600 K": [0.0067, 0.067, 0.66, 6.0], "900 K": [0.0053, 0.053, 0.53, 4.9]}, "second": {"300 K": [0.008, 0.08, 0.78, 6.5], "600 K": [0.0053, 0.053, 0.53, 4.6], "900 K": [null, null, null, null]}, "third": {"300 K": [0.0047, 0.047, 0.47, 4.3], "600 K": [0.0035, 0.035, 0.34, 3.1], "900 K": [0.0027, 0.027, 0.27, 2.5]}}, "fermi_level_below_the_valence_band_top_eV": {"300 K": [-0.16, -0.1, -0.04, 0.04], "600 K": [-0.37, -0.25, -0.13, 0.0], "900 K": [-0.6, -0.42, -0.24, -0.05]}, "conductivity_mass_in_electron_masses": {"300 K": [3.9, 3.9, 3.9, 4.5], "600 K": [5.5, 5.5, 5.5, 6.1], "900 K": [6.9, 6.9, 6.9, 7.5]}, "seebeck_mass_in_electron_masses": {"300 K": [5.8, 5.8, 5.7, 4.8], "600 K": [4.3, 4.3, 4.3, 3.9], "900 K": [3.7, 3.7, 3.6, 3.4]}, "highest_power_factor_over_relaxation_time_1e10_W_per_m_K2_s": {"300 K": 12, "600 K": 14, "900 K": 16}, "doping_at_that_power_factor_per_cm3": {"300 K": 5e+20, "600 K": 9e+20, "900 K": 1e+21}, "seebeck_coefficient_at_that_power_factor_microvolt_per_K": {"300 K": 185, "600 K": 189, "900 K": 208}, "gap_of_these_bands_eV": 3.24}, "structure": {"cell": {"a": 6.302, "b": 16.984, "c": 6.173, "beta": 100.23}, "sites": [["Si", "4e", 0.1231, 0.0644, 0.1221], ["Si", "4e", 0.3649, 0.1951, 0.3578], ["Se", "4e", 0.0084, 0.0488, 0.7524], ["Se", "4e", -0.0024, 0.6809, 0.2584], ["Se", "4e", 0.4929, 0.1918, 0.7288], ["Se", "4e", 0.4856, 0.0778, 0.2434]], "relaxed_in": "r²SCAN+rVV10", "starting_structure": "a calculated one from the Materials Cloud three-dimensional crystals database, as copied in the data set Massive Atomic Diversity"}, "ground_state": {"method": "r²SCAN+rVV10", "program": "dft", "energy_above_hull_meV_per_atom": 0, "magnetic_order": "none"}, "notes_on_the_results": {"notes": ["The bands are r²SCAN's, corrected by a fit to HSE06's own levels at 35 k-points. Near the edges the fit misses a point that is left out of it by about 3 meV, on average.", "The bands have a gap of 3.24 eV.", "The sums count the calculated bands' states within 1.2 eV of the band edges, with BoltzTraP2's limit on the Fermi function's argument (fd._FD_XMAX) set to 60. For the second set, our script finds the mean squared velocity at each energy in bins of 0.005 meV, on up to eight randomly shifted k-meshes.", "BoltzTraP2 interpolated the bands from 774 k-points that symmetry leaves distinct, and misses further points near the edges by about 2 meV. The crystal's lattice planes lie up to 17.0 Å apart, so each k-point near a band edge was put on a line of 16 across the zone, at right angles to those planes. As a check, the sums were repeated with lines of half as many, and with a Fourier series that is smoother from one line to the next, each time with other random shifts. That changes the given tables of Seebeck coefficients and conductivities by 5% or less, with a coefficient's size taken as at least 86 μV/K and at most 500. Any that it changes by over 5%, or doesn't give, is null, as is an axis's coefficient wherever its conductivity is. So is any mass or power factor that rests on one, or itself changes by over 10%, or whose best doping isn't settled.", "The highest power factor is sought among the dopings of 10¹⁷ to 10²¹ per cm³ that give the coefficient the carriers' own sign, and leave the Fermi level within 0.5 eV of the gap. At 900 K it is still rising at one of those limits."]}, "run_times": {"this_property": ["r²SCAN single point, 2 runs (24 atoms): 21 s (16 k-points) and 58 s (64 k-points) on 4 vCPUs (Intel Xeon 6975P-C).", "r²SCAN single point with band energies, 3 runs (24 atoms, 16 k-points): from 25 s (bands at 12 k-points) to 80 s (bands at 30 k-points) on 4 vCPUs, summing to 2.8 min.", "r²SCAN+SOC single point with band energies, 8 runs (24 atoms, 16 k-points): from 24 s (bands at 5 k-points) to 1.7 min (bands at 39 k-points) on 16 vCPUs, summing to 8.1 min.", "Gaussian-process model of a hybrid's correction to the bands, 3 runs: 1 to 2 s each on 4 vCPUs (Intel Xeon), summing to 5 s.", "HSE06+SOC single point with band energies, 5 runs (24 atoms, 9 k-points, bands at 6 k-points, light settings): 6.6 to 8.2 min each on 8 vCPUs (AMD EPYC), summing to 37 min.", "r²SCAN+SOC single point with band energies, 11 runs (24 atoms, 16 k-points, bands at 54 k-points): 99 s to 5.2 min each on 16 vCPUs (Intel Xeon), summing to 41 min.", "BoltzTraP2, band interpolation and Boltzmann transport, 3 runs (24 atoms, 24 bands): from 22 s (407 irreducible k-points) to 54 s (774 irreducible k-points) on 4 vCPUs (Intel Xeon), summing to 2.0 min.", "Together these used 18 vCPU-hours."]}}